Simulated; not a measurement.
{"formula": "NaEuPd2Sn4", "space_group": "Amm2", "property": "Mössbauer parameters", "of": {"nucleus": "119Sn"}, "method": {"name": "r²SCAN", "program": "dft", "known_error": "In our tests its isomer shifts missed 27 measured ones by 0.12 mm/s on average, and its splittings were typically a quarter off, and too large for tin(II)."}, "notes": ["The parameters are for atoms at rest. Velocities are for the γ ray of 23.87 keV. The splitting has the sign of eQVzz, for the excited level's tabulated quadrupole moment Q of −132 mb (Stone, IAEA, INDC(NDS)-0833, 2021). A site's number counts its element's sites in the structure's order.", "The hyperfine field rests on the calculated magnetic order, leaves out its orbital and dipolar parts, and isn't given as a value. At Sb in Pd₂MnSb it was 15% too large (Phys. Rev. C 13, OSTI 7362589).", "The isomer shift is against CaSnO₃ or SnO₂, from the density at the nucleus by a straight line that is fitted to the measured shifts of 27 sites. How well it ranks similar crystals hasn't been tested.", "Spin–orbit coupling is left out, which can move the gradients at and beside Eu and Sn. In our tests it moved some heavy elements' by next to nothing, and Bi's in Bi₂Se₃ by over half.", "The gradients are those of the magnetic state, whose order, uneven filling of the orbitals or slight distortion can give a site a gradient or an asymmetry that the structure's symmetry forbids.", "The remaining notes are on the crystal's structure and ground state.", "r²SCAN puts Eu's filled 4f levels too high, which narrows the gap of a compound of divalent Eu or closes it, and its volume can be 5% too small.", "r²SCAN can choose the wrong magnetic order in a metal."], "caution": "The crystal's structure or ground state is in some doubt; see the notes after the results.", "structure": {"cell": {"a": 7.434, "b": 4.473, "c": 11.232}, "sites": [["Na", "2a", 0, 0, 0], ["Eu", "2b", 0.5, 0, 0.131], ["Pd", "2a", 0, 0, 0.2704], ["Pd", "2b", 0.5, 0, 0.8569], ["Sn", "4c", 0.2007, 0, 0.7109], ["Sn", "4c", 0.2945, 0, 0.4225]], "relaxed_in": "r²SCAN", "starting_structure": "a calculated one from the Open Quantum Materials Database"}, "values": {"sites": {"Sn1": {"isomer_shift_mm_per_s": 2.13, "quadrupole_splitting_mm_per_s": -1.36, "Vzz_1e21_V_per_m2": 16.3, "asymmetry": 0.18, "Vzz_axis": "along c", "contact_hyperfine_field_T": null}, "Sn2": {"isomer_shift_mm_per_s": 2.13, "quadrupole_splitting_mm_per_s": -0.7, "Vzz_1e21_V_per_m2": 7.98, "asymmetry": 0.58, "Vzz_axis": "at 61° to its shortest bond (to Pd)", "contact_hyperfine_field_T": null}}, "mean_isomer_shift_mm_per_s": 2.13}, "ground_state": {"method": "r²SCAN", "program": "dft", "energy_above_hull_meV_per_atom": 0, "magnetic_order": "ferromagnetic", "kind_of_order_is_decided_in_this_method": false}, "notes_on_the_results": {"notes": ["At Sn1 the calculation gives a contact hyperfine field of −14.0 T, counted as positive along the crystal's net spin moment.", "At Sn2 the calculation gives a contact hyperfine field of −7.1 T, counted as positive along the crystal's net spin moment.", "By Löwdin's projections, Sn1's valence shell holds 1.43 s and 2.71 p electrons, of which the p orbital along the axis of Vzz holds 0.79 electrons, and the two across it 0.96 each on average; Sn2's valence shell holds 1.47 s and 2.73 p electrons, of which the p orbital along the axis of Vzz holds 0.84 electrons, and the two across it 0.94 each on average. These counts move charge from anions to cations, so they compare only between sites with like neighbours, and to about 0.03 electron. In our tests an imbalance of under 0.2 electron followed the gradient poorly. In a few test crystals an s electron was worth about +3.6 mm/s of shift, and a p electron −0.4.", "The remaining notes are on the crystal's structure and ground state.", "The magnetic order is undecided, since the lowest states are too close to rank with confidence.", "Spin–orbit coupling takes the ground state's density of states at the Fermi level from 0.43 to 0.56 per eV per atom."]}, "run_times": {"this_property": ["r²SCAN single point with electric field gradients, 2 runs (8 atoms, spin-polarised): 93 s (2,160 k-points) and 1.9 min (960 k-points) on 16 vCPUs.", "r²SCAN single point (8 atoms, 540 k-points, spin-polarised): 44 s on 16 vCPUs (AMD EPYC).", "Together these used 67 vCPU-minutes."]}}